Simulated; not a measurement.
{"formula": "Sr2MgIr4Ga3", "space_group": "P-4m2", "property": "electric field gradients and quadrupole couplings", "method": {"name": "r²SCAN", "program": "dft", "known_error": "These runs use's own PAW data, which differ from the ground state's."}, "notes": ["The gradients are for atoms at rest. Vzz is the tensor's principal value of largest size. A coupling is the size of eQVzz/h, for the isotope's tabulated quadrupole moment Q (Stone, IAEA, INDC(NDS)-0833, 2021). A site's number counts its element's sites in the structure's order.", "Spin–orbit coupling is left out, which can move the gradients at and beside Ir. In our tests it moved some heavy elements' by next to nothing, and Bi's in Bi₂Se₃ by over half."], "caution": "Some of these results are doubtful; see the notes after them.", "structure": {"cell": {"a": 4.289, "c": 10.465}, "sites": [["Sr", "2g", 0, 0.5, 0.2589], ["Mg", "1a", 0, 0, 0], ["Ir", "1c", 0.5, 0.5, 0.5], ["Ir", "1d", 0, 0, 0.5], ["Ir", "2g", 0, 0.5, 0.8635], ["Ga", "1b", 0.5, 0.5, 0], ["Ga", "2g", 0, 0.5, 0.6221]], "relaxed_in": "r²SCAN", "starting_structure": "a calculated one from the Alexandria database"}, "values": {"sites": {"Sr": {"Vzz_1e21_V_per_m2": -0.46, "asymmetry": 0.18, "isotope": "87Sr", "quadrupole_coupling_size_MHz": 3.41, "highest_NQR_line_MHz": 0.566}, "Mg": {"Vzz_1e21_V_per_m2": 0.24, "asymmetry": 0.0, "isotope": "25Mg", "quadrupole_coupling_size_MHz": 1.17, "highest_NQR_line_MHz": 0.351}, "Ir1": {"Vzz_1e21_V_per_m2": 22.3, "asymmetry": 0.0, "Vzz_axis": "along c", "isotope": "191Ir", "quadrupole_coupling_size_MHz": 440, "highest_NQR_line_MHz": 220}, "Ir2": {"Vzz_1e21_V_per_m2": 22.9, "asymmetry": 0.0, "Vzz_axis": "along c", "isotope": "191Ir", "quadrupole_coupling_size_MHz": 452, "highest_NQR_line_MHz": 226}, "Ir3": {"Vzz_1e21_V_per_m2": -13.9, "asymmetry": 0.36, "Vzz_axis": "along c (towards a neighbouring Ga)", "isotope": "191Ir", "quadrupole_coupling_size_MHz": 274, "highest_NQR_line_MHz": 140}, "Ga1": {"Vzz_1e21_V_per_m2": 0.61, "asymmetry": 0.0, "isotope": "69Ga", "quadrupole_coupling_size_MHz": 2.51, "highest_NQR_line_MHz": 1.25}, "Ga2": {"Vzz_1e21_V_per_m2": -2.55, "asymmetry": 0.08, "isotope": "69Ga", "quadrupole_coupling_size_MHz": 10.5, "highest_NQR_line_MHz": 5.27}}}, "ground_state": {"method": "r²SCAN", "program": "dft", "energy_above_hull_meV_per_atom": 41, "magnetic_order": "none"}, "notes_on_the_results": {"notes": ["By Löwdin's projections in the DFT code, Ir1's d orbitals hold 8.16 electrons, and dxy + dx²−y² − (dxz + dyz)/2 − dz² is −0.18, with z along the axis of Vzz; Ir2's d orbitals hold 8.16 electrons, and dxy + dx²−y² − (dxz + dyz)/2 − dz² is −0.19, with z along the axis of Vzz; Ir3's d orbitals hold 8.41 electrons, and dxy + dx²−y² − (dxz + dyz)/2 − dz² is +0.09, with z along the axis of Vzz. These counts move charge from anions to cations, so they compare only between sites with like neighbours, and to about 0.03 electron. A positive imbalance makes Vzz more positive, but uneven p orbitals, which aren't counted, often outweigh it.", "The gradient at Ir1, Ir2 and Ir3 is less sure than the known error says.", "At Sr, Mg, Ga1 and Ga2, a coarser mesh of k-points may change the gradient by up to a quarter, or by 0.04 × 10²¹ V/m² where it is small."]}, "run_times": {"this_property": ["r²SCAN single point with electric field gradients (10 atoms, 2,000 k-points): 3.7 min on 4 vCPUs (Intel Xeon).", "r²SCAN single point with electric field gradients on a coarser k-mesh as a check (10 atoms, 968 k-points): 65 s on 4 vCPUs (Intel Xeon).", "r²SCAN single point (10 atoms, 432 k-points): 40 s on 4 vCPUs (AMD EPYC).", "Together these used 22 vCPU-minutes."]}}